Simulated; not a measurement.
{"formula": "Ba3SbAs", "space_group": "P2_1/c", "property": "effective masses", "method": {"name": "r²SCAN+rVV10 without spin–orbit coupling or phonons, as the bare bands' conductivity masses, averaged over each edge's carriers at 300 K", "program": "The DFT code and BoltzTraP2 26.3.1", "known_error": "In our tests against HSE06 with spin–orbit coupling, r²SCAN's mean masses were 8% off for the electrons of 12 semiconductors and 13% off for the holes of nine, which were mostly too light."}, "notes": ["A carrier's mass is the harmonic mean over directions.", "The distance to the next band is the least at one k-point, among the states within 0.1 eV of the edge.", "Spin–orbit coupling on its heavy atoms can change the masses markedly.", "Coordinates of k are in the reciprocal axes of the conventional cell.", "The remaining notes are on the crystal's structure and ground state.", "Without spin–orbit coupling, a narrow gap in r²SCAN+rVV10 of a compound of Sb, Te, Hg or Tl can be too wide as well as too narrow."], "caution": "Some of these results are doubtful; see the notes after them.", "values": {"electron_mass_mₑ": 1.1, "electron_masses_by_direction_mₑ": {"at 10° from [101]": 0.8, "at 12° from [10−1]": 1.0, "along b": 2.1}, "electron_density_of_states_mass_mₑ": 1.9, "effective_density_of_conduction_states_at_300_K_per_cm3": 6.7e+19, "conduction_bottom_at": "near k = (0.04, 0, 0.47)", "distance_to_the_next_conduction_band_eV": 0.0, "hole_mass_mₑ": 1.9, "hole_masses_by_direction_mₑ": {"along c": 1.1, "along b": 1.7, "normal to the bc plane": 13}, "hole_density_of_states_mass_mₑ": 5.3, "effective_density_of_valence_states_at_300_K_per_cm3": 3.1e+20, "valence_top_at": "zone-boundary point k = (0.5, 0, 0)", "distance_to_the_next_valence_band_eV": 0.0}, "structure": {"cell": {"a": 9.745, "b": 9.064, "c": 9.367, "beta": 99.86}, "sites": [["Ba", "4e", 0.0514, 0.0044, 0.2218], ["Ba", "4e", 0.2666, 0.1125, 0.5823], ["Ba", "4e", 0.3735, 0.7071, 0.4804], ["Sb", "4e", 0.4091, 0.0651, 0.2639], ["As", "4e", 0.0625, 0.7168, 0.0168]], "relaxed_in": "r²SCAN+rVV10", "starting_structure": "a calculated one from the Alexandria database"}, "ground_state": {"method": "r²SCAN+rVV10", "program": "dft", "energy_above_hull_meV_per_atom": 28, "magnetic_order": "none"}, "notes_on_the_results": {"notes": ["HSE06 puts the conduction bottom at Γ, so the electrons' masses may differ from these."]}, "run_times": {"this_property": ["r²SCAN+rVV10 single point with band energies, 7 runs (20 atoms, 36 k-points): from 18 s (bands at 2 k-points) to 2.0 min (bands at 320 k-points) on 16 vCPUs (AMD EPYC), summing to 7.2 min.", "BoltzTraP2, band interpolation and Boltzmann transport (20 atoms, 10 bands, 697 irreducible k-points): 16 s on 4 vCPUs (AMD EPYC).", "Together these used 1.9 vCPU-hours."]}}